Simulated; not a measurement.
{"formula": "Sc2MgRuC", "space_group": "P4/mmm", "property": "optical response and colour of a metal", "method": {"name": "r²SCAN", "program": "dft", "known_error": "In our tests on 21 metals, its reflectance near 633 nm missed the measured one by 4 percentage points in the median, but by 19 to 28 in copper, TiN and AuAl₂, and in an earlier test by 38 in VN."}, "notes": ["The spectrum is that of independent particles, without local fields or spin–orbit coupling. The free electrons' damping isn't calculated, but taken as 0.1 eV. The transitions between bands are smeared by 0.1 eV, and their lifetimes, which would smooth peaks and dips, are left out.", "A reflectance is a flat surface's at normal incidence, and the colour is that of its mirror reflection in daylight. They and ε are means over polarisations. The film is free-standing and has that mean ε, and the sunlight is AM1.5G. The sphere is far smaller than the wavelength, and a value for a range is a mean over photon energy.", "The lowest plasmon is taken as the first energy at which ε₁ rises through zero with an ε₂ under 2, or under 5 if that zero is sharp. The strongest peak of energy loss can lie far higher. Over 8 eV ε₁ often grazes zero, so the plasmon can be many eV wide, and another zero could have counted. Its energy hasn't been tested against measurement."], "values": {"unscreened_plasma_energy_of_free_electrons_eV": 2.97, "least_unscreened_plasma_energy_over_polarisations_eV": 2.81, "polarisation_of_plasmon_and_onset": "along c", "lowest_plasmon_eV": 15.52, "interband_onset_eV": null, "reflectance_percent": {"450 nm": 49, "550 nm": 50, "633 nm": 54, "650 nm": 55}, "permittivity_at_633_nm": {"ε1": -0.49, "ε2": 19}, "interband_ε2": {"0.5 eV": 12, "0.75 eV": 17, "1 eV": 25, "1.25 eV": 24, "1.5 eV": 28, "2 eV": 19, "3 eV": 12, "5 eV": 7.9}, "plasmonic_quality_−ε1/ε2_at_633_nm": 0.03, "colour_CIELAB": {"L*": 77, "a*": 1, "b*": 2, "C*": 3}, "sunlight_absorbed_by_an_opaque_piece_percent": 48, "daylight_through_a_10_nm_film_percent": 26, "width_of_hyperbolic_range_eV": 0.0, "absorption_of_a_small_sphere_in_water_um2_per_um3": {"400 to 700 nm": 17, "700 to 1350 nm": 3.9}, "mean_interband_ε2_from_800_to_2500_nm": 22}, "structure": {"cell": {"a": 4.621, "c": 3.913}, "sites": [["Sc", "2e", 0, 0.5, 0.5], ["Mg", "1a", 0, 0, 0], ["Ru", "1c", 0.5, 0.5, 0], ["C", "1d", 0.5, 0.5, 0.5]], "relaxed_in": "r²SCAN", "starting_structure": "a calculated one from the Alexandria database"}, "ground_state": {"method": "r²SCAN", "program": "dft", "energy_above_hull_meV_per_atom": 37, "magnetic_order": "none"}, "notes_on_the_results": {"notes": ["The free electrons' plasma energy is 2.97 eV (2.8 across c and 3.2 along c). The plasmon is given for light polarised along c, where the crystal conducts best. That polarisation's ε₁ first rises through zero at 0.45 eV, but with an ε₂ of 18 that is too damped to count as a plasmon. The lowest zero that is sharp, or has little loss, is the plasmon at 15.52 eV.", "Up to 8 eV, the mean ε₂ of the transitions between bands has local peaks of 30 at 1.6 eV and 9.1 at 5.9 eV. For light polarised along c, the ε₂ of the transitions between bands is already over 1 at 0.3 eV, the lowest energy that is looked at, so no onset is given. A clear window, in which it stays under 1 just above the plasmon, is looked for only where the plasmon lies under 5 eV.", "At 633 nm, by axis, ε is −1.8 + 18i across c and 2.2 + 23i along c.", "The absorption of a small sphere of it in water has no strong, clear peak between 0.5 and 5 eV, but rises to 51 μm² per μm³ by 5 eV. The sphere's plasmon needs ε₁ near −3.5 and a small ε₂.", "From 3.53 eV to 5.00 eV, ε₁ is negative for one polarisation and positive for another, and that is the widest of several such stretches. But to count as hyperbolic it has to be larger in size than ε₂ in both, and no such range is 0.05 eV wide. Within that stretch it comes nearest at 4.55 eV, where ε is 1.4 + 6.1i across c and −1.7 + 7.4i along c."]}, "run_times": {"this_property": ["r²SCAN single point with independent-particle optics (5 atoms, 686 k-points, 69 bands, k·p interpolation between the k-points): 46 s on 4 vCPUs (AMD EPYC)."]}}